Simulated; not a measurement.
{"formula": "C21H25NO6", "space_group": "P1", "property": "effective masses", "method": {"name": "r²SCAN+rVV10 without spin–orbit coupling or phonons, as the bare bands' conductivity masses, averaged over each edge's carriers at 300 K", "program": "The DFT code and BoltzTraP2 26.3.1"}, "notes": ["A carrier's mass is the harmonic mean over directions.", "The distance to the next band is the least at one k-point, among the states within 0.1 eV of the edge.", "A density-of-states mass gives the effective density of states at 300 K, and can lie under the conductivity mass where a band isn't parabolic.", "Values are capped at 50 mₑ. A heavier mass is only rough, and the interpolation's noise can make it far too light.", "Coordinates of k are in the reciprocal axes of the conventional cell.", "The remaining notes are on the crystal's structure and ground state.", "In a crystal of molecules, the gap in r²SCAN+rVV10 was typically 35 to 45% narrower than by G₀W₀ in our tests."], "structure": {"cell": {"a": 5.147, "b": 9.747, "c": 10.581, "alpha": 65.16, "beta": 84.31, "gamma": 80.94}, "sites": [["C", "1a", 0, 0, 0], ["C", "1a", 0.0052, 0.6117, 0.2747], ["C", "1a", 0.0286, 0.8473, 0.11], ["C", "1a", 0.1115, 0.6116, 0.6708], ["C", "1a", 0.1749, 0.2396, 0.2575], ["C", "1a", 0.2268, 0.6642, 0.289], ["C", "1a", 0.2551, 0.9617, 0.4242], ["C", "1a", 0.3783, 0.1055, 0.3351], ["C", "1a", 0.4182, 0.1784, 0.5266], ["C", "1a", 0.4265, 0.4168, 0.6508], ["C", "1a", 0.4551, 0.6628, 0.9381], ["C", "1a", 0.5067, 0.2452, 0.7118], ["C", "1a", 0.5006, 0.7816, 0.8099], ["C", "1a", 0.5831, 0.0756, 0.2331], ["C", "1a", 0.6302, 0.529, 0.9818], ["C", "1a", 0.7174, 0.2074, 0.8172], ["C", "1a", 0.7154, 0.7642, 0.7248], ["C", "1a", 0.7874, 0.037, 0.8983], ["C", "1a", 0.8455, 0.5114, 0.8972], ["C", "1a", 0.878, 0.7298, 0.1582], ["C", "1a", 0.8868, 0.6282, 0.7668], ["H", "1a", 0.0016, 0.2476, 0.323], ["H", "1a", 0.048, 0.6569, 0.5636], ["H", "1a", 0.1154, 0.2239, 0.1687], ["H", "1a", 0.1219, 0.9777, 0.505], ["H", "1a", 0.1439, 0.9339, 0.3575], ["H", "1a", 0.2736, 0.6707, 0.6727], ["H", "1a", 0.2599, 0.3464, 0.2176], ["H", "1a", 0.2834, 0.6738, 1.0028], ["H", "1a", 0.3825, 0.6165, 0.3624], ["H", "1a", 0.334, 0.191, 0.7653], ["H", "1a", 0.4075, 0.866, 0.4718], ["H", "1a", 0.3663, 0.8872, 0.7747], ["H", "1a", 0.4867, 0.0441, 0.1637], ["H", "1a", 0.5988, 0.4371, 0.0826], ["H", "1a", 0.6131, 0.9842, 0.9532], ["H", "1a", 0.641, 0.2589, 0.8897], ["H", "1a", 0.6784, 0.1768, 0.1708], ["H", "1a", 0.7337, 0.9825, 0.2888], ["H", "1a", 0.6979, 0.7295, 0.1145], ["H", "1a", 0.7901, 0.1945, 0.5707], ["H", "1a", 0.7469, 0.8562, 0.6237], ["H", "1a", 0.8597, 0.9816, 0.8278], ["H", "1a", 0.8915, 0.2607, 0.7639], ["H", "1a", 0.9418, 0.503, 0.3415], ["H", "1a", 0.9786, 0.4058, 0.9306], ["O", "1a", 0.1455, 0.0926, 0.9905], ["O", "1a", 0.1799, 0.1946, 0.551], ["O", "1a", 0.2068, 0.4521, 0.7148], ["O", "1a", 0.2432, 0.8066, 0.1908], ["O", "1a", 0.5486, 0.5091, 0.5593], ["O", "1a", 0.5362, 0.1419, 0.424], ["N", "1a", 0.598, 0.1933, 0.6038]], "relaxed_in": "r²SCAN+rVV10", "starting_structure": "a measured one from the Crystallography Open Database"}, "values": {"electron_mass_mₑ": "over 50", "electron_masses_by_direction_mₑ": {"at 8° from a": 28, "at 10° from the normal to the ab plane": "over 50", "at 10° from b": "over 50"}, "electron_density_of_states_mass_mₑ": 15, "effective_density_of_conduction_states_at_300_K_per_cm3": 1.5e+21, "conduction_bottom_at": "zone-boundary point k = (0.5, 0.5, 0.5)", "distance_to_the_next_conduction_band_eV": 1.03, "hole_mass_mₑ": 15, "hole_masses_by_direction_mₑ": {"at 5° from [01−1]": 8.4, "at 20° from a": 17, "at 15° from [1−1−1]": 41}, "hole_density_of_states_mass_mₑ": 12, "effective_density_of_valence_states_at_300_K_per_cm3": 1.1e+21, "valence_top_at": "zone-boundary point k = (0.5, 0.5, 0.5)", "distance_to_the_next_valence_band_eV": 0.02}, "ground_state": {"method": "r²SCAN+rVV10", "program": "dft", "energy_above_hull_meV_per_atom": 178, "magnetic_order": "none"}, "notes_on_the_results": {"notes": ["Electrons, whose edge lies at the zone-boundary point k = (0.5, 0.5, 0.5): 28.0 mₑ at 8° from a, 77 at 10° from the normal to the ab plane and 160 at 10° from b, with a harmonic mean of 55. Their density-of-states mass, with all bands and valleys, is 15.2 mₑ. At the edge's own wavevector, the next band lies 1.15 eV higher. Among the states within 0.1 eV of the edge, that vertical distance falls to about 1.03 eV.", "The remaining notes are on the crystal's structure and ground state.", "Its volume ends 6% smaller than in the measured structure from which it began. The calculation leaves out thermal and zero-point expansion."], "on_the_method": {"known_error": "We have no test on crystals of molecules or on bands as narrow as its electrons' and holes', whose masses depend strongly on the functional, and whose real carriers often hop as small polarons."}}, "run_times": {"this_property": ["r²SCAN+rVV10 single point with band energies, 5 runs (53 atoms, 24 k-points): from 13 s (bands at 14 k-points) to 61 s (bands at 320 k-points) on 16 vCPUs (AMD EPYC), summing to 3.7 min.", "BoltzTraP2, band interpolation and Boltzmann transport (53 atoms, 6 bands, 343 irreducible k-points): 4 s on 4 vCPUs (Intel Xeon).", "Together these used 59 vCPU-minutes."]}}